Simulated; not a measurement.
{"formula": "Ti4Rh2Pd3", "space_group": "C2/m", "property": "magnetic moments under pressure", "method": {"name": "r²SCAN, from cells of slightly less and more volume with the shape and atoms relaxed, at 0 K", "program": "dft", "known_error": "In our tests of r²SCAN on three strongly magnetic metals, the net moment's fall with pressure was within 12% of the measured one in two of them, but three times too small in YFe₂, and in 29 crystals whose d ln m/d ln V was 1 or more, another meta-GGA found no magnetic order in half, and typically differed by a factor of two in the rest."}, "caution": "Some of these results are doubtful; see the notes after them.", "values": {"log_moment_slope_with_log_volume": null, "hydrostatic_bulk_modulus_GPa": 175}, "structure": {"cell": {"a": 8.433, "b": 3.919, "c": 8.374, "beta": 101.43}, "sites": [["Ti", "4i", 0.0283, 0, 0.3362], ["Ti", "4i", 0.3328, 0, 0.1155], ["Rh", "4i", 0.328, 0, 0.7879], ["Pd", "2a", 0, 0, 0], ["Pd", "4i", 0.3393, 0, 0.4376]], "relaxed_in": "r²SCAN", "starting_structure": "a calculated one from the Alexandria database"}, "ground_state": {"method": "r²SCAN", "program": "dft", "energy_above_hull_meV_per_atom": 66, "magnetic_order": "ferromagnetic", "kind_of_order_is_decided_in_this_method": false}, "notes_on_the_results": {"notes": ["With 2% less and more volume (steps of 0.02 in ln V), and the shape and atoms relaxed, in the same magnetic order, the pressure changes by +3.86 and −3.12 GPa, which is a bulk modulus of 175 GPa. Each 1% of volume changes a by 0.14%, b by 0.60% and c by 0.17%, and the angles too.", "The integral of the spin density's size, which is 0.19 μB per atom, changes by −3.14% when squeezed and by +5.64% when stretched. Those make no single slope, as where the spin state changes. The squeezed side alone gives a d ln m/d ln V of 1.57 and the stretched side 2.82, and neither counts as a result.", "The remaining notes are on the crystal's structure and ground state.", "The magnetic order is undecided, since the lowest states are too close to rank with confidence. DFT often gives a metal weak moments that the real one lacks, so this one's may not be real."]}, "run_times": {"this_property": ["r²SCAN relaxation in a fixed cell, 9 runs (9 atoms, 675 k-points, spin-polarised): from 71 s (2 steps) to 2.9 min (4 steps) on 16 vCPUs (Intel Xeon), summing to 17 min."]}}